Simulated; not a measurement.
{"subject": "A step of wet etching: the Si–N bond of Si(OH)F₂–NHSiH₃, attacked in water by HF with HCl, with 3 further water molecules", "context": "The cluster is a free molecule that stands for one site of silicon nitride, with no lattice to hold it. The etchant is met in HF–HCl cleans. Clusters and etchants are crossed systematically, so this needn't be a workable etch, and one step's rate isn't a film's etch rate.", "cluster_smiles": "O[Si:1](F)(F)[NH:2][SiH3]", "etchant_smiles": "[FH:3].Cl", "numbered_atoms": "1 is the centre, 2 leaves it, and 3 or an atom like it attacks. Protons on N, O, S and halogens are free to move, so the names are of the starting forms.", "total_charge": 0, "method": {"search": "A learned potential (OrbMol-v2), with a correction for the solvent that we fitted to DFT, searched at random for the complexes, intermediates and saddles, with protons passing directly or by way of the other molecules. It kept only paths on which the named etchant breaks the named bond, though a water may bind the centre too, and which leave the cluster's other bonds whole. So an attack by another of the molecules, on another bond or on a capping group may be faster. Most of that search ran on a quicker network that we taught to copy the potential, which then refined the lowest. All structures are closed shells, so no path by way of radicals, or of the solid's own electrons and holes, was searched.", "structures_and_vibrations": "B3LYP-D4 in PySCF, in a C-PCM continuum of water with SMD's radii (but at least 2 Å for metals), then converged the lowest candidates, followed each saddle downhill to both its ends by relaxations in short steps, and gave the vibrations, by differences of its forces. Its basis is def2-SVP on H to F, and def2-TZVP on heavier atoms without the main groups' f functions, with diffuse functions on N, chalcogens and halogens. Every structure, vibration and energy here is from DFT or beyond. ", "energies": "Final energies are single points by PySCF, in the def2-TZVPD basis with density fitting, in SMD's continuum of water at 25 °C, with SMD18's radii for Br and I and at least 2 Å for each metal. Elements past Kr have def2's scalar-relativistic core potentials, and there is no other relativity, no spin–orbit coupling and no counterpoise correction. The second continuum is C-PCM, with 1.2 times the van der Waals radii (1.32 Å for H, and at least 2.4 Å for metals) and no surface tensions. The values in a vacuum are on the same structures. There most ions with two or more negative charges don't bind their last electrons, which only the basis holds in. CCSD(T) is a composite estimate of its basis limit in a vacuum, with ωB97M-V's solvation energy added: Hartree–Fock in quadruple zeta, MP2's correlation extrapolated from triple and quadruple zeta (both by PySCF), and Psi4's DLPNO-CCSD(T) less its local MP2 in triple zeta, with its normal cut-offs, but for a tight one on pairs and looser ones on triples. The bases are jun-cc-pV(n+d)Z for H, B to F and Al to Cl, cc-pwCVnZ for the d block, and aug-cc-pwCVnZ less its highest diffuse shell for the heavier p block, with core potentials from Cu on. The d block's outer cores and the heavier p block's d shells are correlated, and other cores are frozen. On 14 small reactions of ours, the local approximation was 0.014 eV (0.6% of their mean size) from canonical CCSD(T) on average, and at most 0.04 eV (3%), and bound every complex a little too weakly.", "charges_and_bond_orders": "Charges, Wiberg's bond orders (both in intrinsic atomic orbitals) and frontier levels are ωB97M-V's in SMD. Atoms are numbered by their lines in that point's own structure, and angles are in degrees.", "free_energies": "A free energy adds to each method's energy the zero-point and thermal terms of a rigid rotor and harmonic oscillator, with Grimme's free-rotor entropy for soft modes, at 1 mol/L. Each state is the lowest arrangement that was found for it, with no symmetry number or entropy of conformers, so values are for one bond. Changes of conformer and of hydrogen bonds, the moves of protons away from an intermediate's centre or within the reactants' and products' complexes, and a metal's uptake of water are all taken to be fast.", "barriers_and_rates": "The barrier is the largest rise in free energy along the path, from the separate reactants, their complex, or any intermediate that is reached before that rise's top. B3LYP-D4, with estimated thermal terms, judges which minima off the path are so reached. But where such a minimum seemed deep enough to raise the barrier, and its way in lay within about 30 kJ/mol of that top, ωB97M-V at 25 °C settles it for all methods. Every method's barrier is along the path that is lowest by ωB97M-V, which needn't be its own lowest. Rates are Eyring's, with no tunnelling or recrossing. The continuum is that of pure water at 25 °C at every temperature, which is a rough stand-in for a hot or concentrated bath, and its own entropy is counted in the energy. Bringing molecules together costs a gas's entropy here, so a barrier from the separate reactants probably grows too fast with temperature, by roughly 15 kJ/mol in 100 K, and these rates give no reliable activation energy."}, "known_errors": "These calculations missed their check against measurements, in every method. On 31 measured rates of molecules in water, ωB97M-V's barriers are 13 kJ/mol (17%) off on average, which is over a hundredfold in rate. It orders 49 of 53 clearly different pairs of molecules' rates rightly, but its differences are about as far off as the measured ones are large. Against 19 etch rates of Si, Ge and their compounds, each taken as one site's barrier, it's 27 kJ/mol (30%) off, and orders only 16 of 21 clear pairs rightly, so it doesn't predict selectivities. Its 22 activation energies are 30 kJ/mol (51%) too low on average. No molecule tested an oxidation, fluoride's attack on Si, or any bond of Si or Ge but Si–O, and nothing tested HfO₂, ZrO₂, a low-k film or any III–V compound but AlN. For Si–N bonds, ωB97M-V's barriers are 38 kJ/mol (40%) too low on average against six etch rates of silicon nitride, and they wrongly make it faster than silica in dilute HF. In our own tests, three new searches in place of the one, with an earlier and less thorough way of following them up, moved 102 barriers by 4 kJ/mol (6%) on average, 13 of them by over 10, and by at most 26. Converging and vibrating the structures again in a triple-zeta basis on every atom moved 21 smaller cases' barriers by 1.2 kJ/mol (1.4%) on average, and by at most 4. The forces leave out the grid's response. Adding it, on a finer grid, moved 34 structures' free energies by 0.3 kJ/mol on average (0.4% of a typical barrier), and by at most 3.", "separate_reactants": {"about": "The zero of every level is the cluster alone at 1 mol/L, and the etchant together with its waters at 1 mol/L, each in the continuum. That leaves out the coming together of Cl⁻, H₃O⁺ and HF from a dilute bath, whose free energy is +45 kJ/mol by ωB97M-V at 1 mol/L, from three waters round each.", "cluster": {"centre": "Si2", "centre's_charge": 2.03, "centre's_neighbours": [{"atoms": "Si2–N5", "group": "NH(Si), which leaves", "length_ang": 1.676, "bond_order": 0.83, "charge": -1.22, "hydrogen_bonds_accepted": 0}, {"atoms": "Si2–O1", "group": "OH", "length_ang": 1.615, "bond_order": 0.79, "charge": -0.91, "hydrogen_bonds_accepted": 0, "angle_from_the_leaving_atom": 109}, {"atoms": "Si2–F3", "group": "F", "length_ang": 1.608, "bond_order": 0.63, "charge": -0.58, "hydrogen_bonds_accepted": 0, "angle_from_the_leaving_atom": 114}, {"atoms": "Si2–F4", "group": "F", "length_ang": 1.605, "bond_order": 0.64, "charge": -0.58, "hydrogen_bonds_accepted": 0, "angle_from_the_leaving_atom": 110}], "highest_filled_eV": -10.361, "lowest_empty_eV": 0.695, "imaginary_modes_counted_as_real_per_cm": ["20i"]}, "etchant_with_its_waters": {"molecules": "Cl⁻ + HF + H₃O⁺ + 2 H₂O", "highest_filled_eV": -9.801, "imaginary_modes_counted_as_real_per_cm": ["38i"]}}, "mechanism": "associative: the centre takes a new group, and the bond breaks afterwards", "lowest_path_found": [{"point": "the reactants' complex", "molecules": "Si₂H₅NOF₂ + HF + Cl⁻ + H₃O⁺ + 2 H₂O", "free_energy_at_25_C_kJ_per_mol": {"ωB97M-V": 20.1, "PBE0-D3(BJ)": 16.6, "r²SCAN-D4": 15.7, "LC-ωPBE-D3(BJ)": 22.7, "CCSD(T)": 20.2, "ωB97M-V in C-PCM": 25.7}, "energy_without_thermal_terms_by_ωB97M-V_kJ_per_mol": -43.0, "centre": "Si2", "centre's_charge": 2.02, "centre's_neighbours": [{"atoms": "Si2–N5", "group": "NH(Si), which leaves", "length_ang": 1.678, "bond_order": 0.84, "charge": -1.22, "hydrogen_bonds_accepted": 0}, {"atoms": "Si2–O1", "group": "OH", "length_ang": 1.623, "bond_order": 0.77, "charge": -0.89, "hydrogen_bonds_accepted": 1, "angle_from_the_leaving_atom": 114}, {"atoms": "Si2–F3", "group": "F", "length_ang": 1.604, "bond_order": 0.63, "charge": -0.58, "hydrogen_bonds_accepted": 0, "angle_from_the_leaving_atom": 114}, {"atoms": "Si2–F4", "group": "F", "length_ang": 1.603, "bond_order": 0.64, "charge": -0.58, "hydrogen_bonds_accepted": 0, "angle_from_the_leaving_atom": 110}]}, {"point": "saddle 1", "what": "Between the two ends of its descents, Si2–F7 forms and H20 moves from F7 to O9.", "unstable_mode_per_cm": "230i", "that_mode_mostly_changes": ["Si2–F7", "O9–H20", "F7–H20"], "free_energy_at_25_C_kJ_per_mol": {"ωB97M-V": 39.6, "PBE0-D3(BJ)": 47.5, "r²SCAN-D4": 41.0, "LC-ωPBE-D3(BJ)": 46.3, "CCSD(T)": 40.3, "ωB97M-V in C-PCM": 37.2}, "energy_without_thermal_terms_by_ωB97M-V_kJ_per_mol": -24.9, "centre": "Si2", "centre's_charge": 2.01, "centre's_neighbours": [{"atoms": "Si2–N5", "group": "NH₂(Si), which leaves", "length_ang": 1.791, "bond_order": 0.6, "charge": -0.99, "hydrogen_bonds_accepted": 0}, {"atoms": "Si2–O1", "group": "OH", "length_ang": 1.597, "bond_order": 0.85, "charge": -0.91, "hydrogen_bonds_accepted": 0, "angle_from_the_leaving_atom": 117}, {"atoms": "Si2–F3", "group": "F", "length_ang": 1.596, "bond_order": 0.66, "charge": -0.56, "hydrogen_bonds_accepted": 0, "angle_from_the_leaving_atom": 113}, {"atoms": "Si2–F4", "group": "F", "length_ang": 1.622, "bond_order": 0.59, "charge": -0.59, "hydrogen_bonds_accepted": 0, "angle_from_the_leaving_atom": 99}, {"atoms": "Si2–F7", "group": "FH", "length_ang": 2.281, "bond_order": 0.18, "charge": -0.57, "hydrogen_bonds_accepted": 0, "angle_from_the_leaving_atom": 80}], "other_changing_bonds": [{"atoms": "F7–H20", "length_ang": 1.119, "bond_order": 0.43}, {"atoms": "O9–H20", "length_ang": 1.233, "bond_order": 0.39}]}, {"point": "intermediate 1", "what": "an adduct", "molecules": "Si₂H₆NOF₃ + Cl⁻ + H₃O⁺ + 2 H₂O", "free_energy_at_25_C_kJ_per_mol": {"ωB97M-V": -24.6, "PBE0-D3(BJ)": -18.6, "r²SCAN-D4": -23.0, "LC-ωPBE-D3(BJ)": -20.7, "CCSD(T)": -26.3, "ωB97M-V in C-PCM": -20.8}, "energy_without_thermal_terms_by_ωB97M-V_kJ_per_mol": -108.1, "centre": "Si2", "centre's_charge": 2.02, "centre's_neighbours": [{"atoms": "Si2–N5", "group": "NH₂(Si), which leaves", "length_ang": 1.942, "bond_order": 0.46, "charge": -0.94, "hydrogen_bonds_accepted": 0}, {"atoms": "Si2–O1", "group": "OH", "length_ang": 1.665, "bond_order": 0.7, "charge": -0.87, "hydrogen_bonds_accepted": 1, "angle_from_the_leaving_atom": 88}, {"atoms": "Si2–F3", "group": "F", "length_ang": 1.669, "bond_order": 0.56, "charge": -0.62, "hydrogen_bonds_accepted": 0, "angle_from_the_leaving_atom": 179}, {"atoms": "Si2–F4", "group": "F", "length_ang": 1.626, "bond_order": 0.6, "charge": -0.59, "hydrogen_bonds_accepted": 0, "angle_from_the_leaving_atom": 87}, {"atoms": "Si2–F7", "group": "F", "length_ang": 1.63, "bond_order": 0.59, "charge": -0.59, "hydrogen_bonds_accepted": 0, "angle_from_the_leaving_atom": 88}]}, {"point": "held point 1", "what": "No lower saddle was found for this part, in which Si2–N5 breaks. In its place this is the structure relaxed with Si2–N5 held apart, from which DFT falls to the bonded side when it's let go.", "force_left_on_that_bond_eV_per_ang": 0.08, "free_energy_at_25_C_kJ_per_mol": {"ωB97M-V": -8.9, "PBE0-D3(BJ)": -3.7, "r²SCAN-D4": -8.0, "LC-ωPBE-D3(BJ)": 0.1, "CCSD(T)": -14.9, "ωB97M-V in C-PCM": -8.6}, "energy_without_thermal_terms_by_ωB97M-V_kJ_per_mol": -70.5, "centre": "Si2", "centre's_charge": 2.13, "centre's_neighbours": [{"atoms": "Si2–N5", "group": "NH₂(Si), which leaves", "length_ang": 3.417, "bond_order": 0, "charge": -1.04, "hydrogen_bonds_accepted": 0}, {"atoms": "Si2–O1", "group": "OH", "length_ang": 1.591, "bond_order": 0.82, "charge": -0.9, "hydrogen_bonds_accepted": 1, "angle_from_the_leaving_atom": 75}, {"atoms": "Si2–F3", "group": "F", "length_ang": 1.586, "bond_order": 0.66, "charge": -0.56, "hydrogen_bonds_accepted": 0, "angle_from_the_leaving_atom": 72}, {"atoms": "Si2–F4", "group": "F", "length_ang": 1.591, "bond_order": 0.65, "charge": -0.57, "hydrogen_bonds_accepted": 0, "angle_from_the_leaving_atom": 175}, {"atoms": "Si2–F7", "group": "F", "length_ang": 1.585, "bond_order": 0.66, "charge": -0.57, "hydrogen_bonds_accepted": 0, "angle_from_the_leaving_atom": 72}]}, {"point": "the products' complex", "molecules": "SiH₂O₂F₃⁻ + SiH₆N⁺ + Cl⁻ + H₃O⁺ + H₂O", "free_energy_at_25_C_kJ_per_mol": {"ωB97M-V": -53.6, "PBE0-D3(BJ)": -44.8, "r²SCAN-D4": -52.6, "LC-ωPBE-D3(BJ)": -48.3, "CCSD(T)": -56.1, "ωB97M-V in C-PCM": -53.3}, "energy_without_thermal_terms_by_ωB97M-V_kJ_per_mol": -136.4, "centre": "Si2", "centre's_charge": 2.0, "centre's_neighbours": [{"atoms": "Si2–N5", "group": "NH₃(Si), which leaves", "length_ang": 3.856, "bond_order": 0, "charge": -0.78, "hydrogen_bonds_accepted": 0}, {"atoms": "Si2–O1", "group": "OH", "length_ang": 1.656, "bond_order": 0.74, "charge": -0.92, "hydrogen_bonds_accepted": 0}, {"atoms": "Si2–F3", "group": "F", "length_ang": 1.64, "bond_order": 0.58, "charge": -0.6, "hydrogen_bonds_accepted": 0}, {"atoms": "Si2–F4", "group": "F", "length_ang": 1.695, "bond_order": 0.52, "charge": -0.65, "hydrogen_bonds_accepted": 0}, {"atoms": "Si2–F7", "group": "F", "length_ang": 1.73, "bond_order": 0.46, "charge": -0.6, "hydrogen_bonds_accepted": 2}, {"atoms": "Si2–O10", "group": "OH", "length_ang": 1.681, "bond_order": 0.66, "charge": -0.85, "hydrogen_bonds_accepted": 1}]}], "barrier": {"at_25_C_kJ_per_mol": {"ωB97M-V": 39.6, "PBE0-D3(BJ)": 47.5, "r²SCAN-D4": 41.0, "LC-ωPBE-D3(BJ)": 46.3, "CCSD(T)": 40.3, "ωB97M-V in C-PCM": 37.2}, "range_over_the_methods_kJ_per_mol": 10.3, "that_range_as_percent_of_ωB97M-V's_barrier": 26, "by_ωB97M-V_it_runs": "from the separate reactants to saddle 1", "its_parts_by_ωB97M-V_kJ_per_mol": {"energy_in_a_vacuum": -43.3, "the_continuum": 18.5, "zero_point_energy": 11.2, "thermal_enthalpy": 1.5, "minus_T_times_entropy": 51.8}, "the_same_rise_by_the_structures'_B3LYP-D4_kJ_per_mol": 46.1}, "rates": [{"celsius": 25, "barrier_by_ωB97M-V_kJ_per_mol": 39.6, "log10_of_the_rate_per_second_with_1_mol_per_L_of_etchant_with_its_parts_together": {"ωB97M-V": 5.9, "PBE0-D3(BJ)": 4.5, "r²SCAN-D4": 5.6, "LC-ωPBE-D3(BJ)": 4.7, "CCSD(T)": 5.7, "ωB97M-V in C-PCM": 6.3}}, {"celsius": 80, "barrier_by_ωB97M-V_kJ_per_mol": 49.3, "log10_of_the_rate_per_second_with_1_mol_per_L_of_etchant_with_its_parts_together": {"ωB97M-V": 5.6, "PBE0-D3(BJ)": 4.4, "r²SCAN-D4": 5.4, "LC-ωPBE-D3(BJ)": 4.6, "CCSD(T)": 5.5, "ωB97M-V in C-PCM": 5.9}}], "another_path": {"mechanism": "associative: the centre takes a new group, and the bond breaks afterwards", "points": ["the reactants' complex", {"point": "saddle 2", "what": "Between the two ends of its descents, Si2–O9 forms.", "unstable_mode_per_cm": "32i", "that_mode_mostly_changes": ["Si2–O9"], "free_energy_at_25_C_kJ_per_mol": {"ωB97M-V": 51.6, "PBE0-D3(BJ)": 58.0, "r²SCAN-D4": 58.2, "LC-ωPBE-D3(BJ)": 56.6, "CCSD(T)": 48.4, "ωB97M-V in C-PCM": 46.9}, "energy_without_thermal_terms_by_ωB97M-V_kJ_per_mol": -15.7, "centre": "Si2", "centre's_charge": 2.03, "centre's_neighbours": [{"atoms": "Si2–N5", "group": "NH₂(Si), which leaves", "length_ang": 1.794, "bond_order": 0.6, "charge": -0.98, "hydrogen_bonds_accepted": 0}, {"atoms": "Si2–O1", "group": "OH", "length_ang": 1.585, "bond_order": 0.88, "charge": -0.9, "hydrogen_bonds_accepted": 0, "angle_from_the_leaving_atom": 117}, {"atoms": "Si2–F3", "group": "F", "length_ang": 1.587, "bond_order": 0.67, "charge": -0.56, "hydrogen_bonds_accepted": 0, "angle_from_the_leaving_atom": 109}, {"atoms": "Si2–F4", "group": "F", "length_ang": 1.6, "bond_order": 0.63, "charge": -0.57, "hydrogen_bonds_accepted": 0, "angle_from_the_leaving_atom": 102}, {"atoms": "Si2–O9", "group": "OH₂", "length_ang": 2.736, "bond_order": 0.09, "charge": -0.79, "hydrogen_bonds_accepted": 0, "angle_from_the_leaving_atom": 72}]}, {"point": "intermediate 2", "what": "an adduct", "molecules": "Si₂H₈NO₂F₂⁺ + HF + Cl⁻ + 2 H₂O", "free_energy_at_25_C_kJ_per_mol": {"ωB97M-V": 10.2, "PBE0-D3(BJ)": 14.1, "r²SCAN-D4": 9.8, "LC-ωPBE-D3(BJ)": 11.4, "CCSD(T)": 10.8, "ωB97M-V in C-PCM": 9.2}, "energy_without_thermal_terms_by_ωB97M-V_kJ_per_mol": -65.9, "centre": "Si2", "centre's_charge": 1.98, "centre's_neighbours": [{"atoms": "Si2–N5", "group": "NH₂(Si), which leaves", "length_ang": 1.93, "bond_order": 0.47, "charge": -0.94, "hydrogen_bonds_accepted": 0}, {"atoms": "Si2–O1", "group": "OH", "length_ang": 1.623, "bond_order": 0.78, "charge": -0.91, "hydrogen_bonds_accepted": 0, "angle_from_the_leaving_atom": 89}, {"atoms": "Si2–F3", "group": "F", "length_ang": 1.622, "bond_order": 0.61, "charge": -0.59, "hydrogen_bonds_accepted": 0, "angle_from_the_leaving_atom": 89}, {"atoms": "Si2–F4", "group": "F", "length_ang": 1.623, "bond_order": 0.6, "charge": -0.59, "hydrogen_bonds_accepted": 0, "angle_from_the_leaving_atom": 89}, {"atoms": "Si2–O10", "group": "OH₂", "length_ang": 1.814, "bond_order": 0.49, "charge": -0.72, "hydrogen_bonds_accepted": 0, "angle_from_the_leaving_atom": 177}]}, {"point": "saddle 3", "what": "Between the two ends of its descents, Si2–F7 forms and H22 moves from F7 to O9.", "unstable_mode_per_cm": "79i", "that_mode_mostly_changes": ["Si2–F7"], "free_energy_at_25_C_kJ_per_mol": {"ωB97M-V": 27.2, "PBE0-D3(BJ)": 38.7, "r²SCAN-D4": 29.2, "LC-ωPBE-D3(BJ)": 32.4, "CCSD(T)": 31.8, "ωB97M-V in C-PCM": 27.3}, "energy_without_thermal_terms_by_ωB97M-V_kJ_per_mol": -50.7, "centre": "Si2", "centre's_charge": 1.95, "centre's_neighbours": [{"atoms": "Si2–N5", "group": "NH₂(Si), which leaves", "length_ang": 1.912, "bond_order": 0.48, "charge": -0.93, "hydrogen_bonds_accepted": 0}, {"atoms": "Si2–O1", "group": "OH", "length_ang": 1.649, "bond_order": 0.72, "charge": -0.91, "hydrogen_bonds_accepted": 0, "angle_from_the_leaving_atom": 89}, {"atoms": "Si2–F3", "group": "F", "length_ang": 1.634, "bond_order": 0.58, "charge": -0.61, "hydrogen_bonds_accepted": 0, "angle_from_the_leaving_atom": 95}, {"atoms": "Si2–F4", "group": "F", "length_ang": 1.649, "bond_order": 0.57, "charge": -0.61, "hydrogen_bonds_accepted": 0, "angle_from_the_leaving_atom": 88}, {"atoms": "Si2–F7", "group": "FH", "length_ang": 2.407, "bond_order": 0.13, "charge": -0.54, "hydrogen_bonds_accepted": 0, "angle_from_the_leaving_atom": 81}, {"atoms": "Si2–O10", "group": "OH₂", "length_ang": 1.797, "bond_order": 0.49, "charge": -0.7, "hydrogen_bonds_accepted": 0, "angle_from_the_leaving_atom": 167}], "other_changing_bonds": [{"atoms": "F7–H22", "length_ang": 1.042, "bond_order": 0.51}, {"atoms": "O9–H22", "length_ang": 1.351, "bond_order": 0.3}]}, {"point": "intermediate 3", "what": "an adduct", "molecules": "Si₂H₈NO₂F₃ + Cl⁻ + H₃O⁺ + H₂O", "free_energy_at_25_C_kJ_per_mol": {"ωB97M-V": -23.4, "PBE0-D3(BJ)": -10.4, "r²SCAN-D4": -19.4, "LC-ωPBE-D3(BJ)": -19.5, "CCSD(T)": -20.2, "ωB97M-V in C-PCM": -19.2}, "energy_without_thermal_terms_by_ωB97M-V_kJ_per_mol": -108.8, "centre": "Si2", "centre's_charge": 1.95, "centre's_neighbours": [{"atoms": "Si2–N5", "group": "NH₂(Si), which leaves", "length_ang": 1.94, "bond_order": 0.45, "charge": -0.94, "hydrogen_bonds_accepted": 0}, {"atoms": "Si2–O1", "group": "OH", "length_ang": 1.744, "bond_order": 0.56, "charge": -0.85, "hydrogen_bonds_accepted": 1, "angle_from_the_leaving_atom": 87}, {"atoms": "Si2–F3", "group": "F", "length_ang": 1.672, "bond_order": 0.54, "charge": -0.63, "hydrogen_bonds_accepted": 0, "angle_from_the_leaving_atom": 90}, {"atoms": "Si2–F4", "group": "F", "length_ang": 1.689, "bond_order": 0.51, "charge": -0.62, "hydrogen_bonds_accepted": 0, "angle_from_the_leaving_atom": 89}, {"atoms": "Si2–F7", "group": "F", "length_ang": 1.675, "bond_order": 0.55, "charge": -0.63, "hydrogen_bonds_accepted": 0, "angle_from_the_leaving_atom": 176}, {"atoms": "Si2–O10", "group": "OH₂", "length_ang": 1.926, "bond_order": 0.37, "charge": -0.69, "hydrogen_bonds_accepted": 0, "angle_from_the_leaving_atom": 86}]}, {"point": "saddle 4", "what": "Between the two ends of its descents, Si2–O10 breaks.", "unstable_mode_per_cm": "83i", "that_mode_mostly_changes": ["Si2–O10"], "free_energy_at_25_C_kJ_per_mol": {"ωB97M-V": -3.2, "PBE0-D3(BJ)": 9.1, "r²SCAN-D4": 2.4, "LC-ωPBE-D3(BJ)": 4.1, "CCSD(T)": -4.4, "ωB97M-V in C-PCM": 2.6}, "energy_without_thermal_terms_by_ωB97M-V_kJ_per_mol": -83.4, "centre": "Si2", "centre's_charge": 2.0, "centre's_neighbours": [{"atoms": "Si2–N5", "group": "NH₂(Si), which leaves", "length_ang": 1.928, "bond_order": 0.47, "charge": -0.94, "hydrogen_bonds_accepted": 0}, {"atoms": "Si2–O1", "group": "OH", "length_ang": 1.684, "bond_order": 0.67, "charge": -0.85, "hydrogen_bonds_accepted": 1, "angle_from_the_leaving_atom": 87}, {"atoms": "Si2–F3", "group": "F", "length_ang": 1.627, "bond_order": 0.59, "charge": -0.6, "hydrogen_bonds_accepted": 0, "angle_from_the_leaving_atom": 92}, {"atoms": "Si2–F4", "group": "F", "length_ang": 1.645, "bond_order": 0.57, "charge": -0.59, "hydrogen_bonds_accepted": 0, "angle_from_the_leaving_atom": 86}, {"atoms": "Si2–F7", "group": "F", "length_ang": 1.666, "bond_order": 0.57, "charge": -0.62, "hydrogen_bonds_accepted": 0, "angle_from_the_leaving_atom": 172}, {"atoms": "Si2–O10", "group": "OH₂", "length_ang": 2.934, "bond_order": 0.06, "charge": -0.8, "hydrogen_bonds_accepted": 0, "angle_from_the_leaving_atom": 84}]}, "intermediate 1", "held point 1", "the products' complex"], "barrier_at_25_C_kJ_per_mol": {"ωB97M-V": 51.6, "PBE0-D3(BJ)": 58.0, "r²SCAN-D4": 58.2, "LC-ωPBE-D3(BJ)": 56.6, "CCSD(T)": 48.4, "ωB97M-V in C-PCM": 46.9}}, "other_minima": [{"point": "intermediate 4", "what": "an adduct", "molecules": "Si₂H₉NO₂F₃⁺ + Cl⁻ + 2 H₂O", "free_energy_at_25_C_kJ_per_mol": {"ωB97M-V": -36.7, "PBE0-D3(BJ)": -22.4, "r²SCAN-D4": -31.5, "LC-ωPBE-D3(BJ)": -33.1, "CCSD(T)": -35.6, "ωB97M-V in C-PCM": -40.1}, "energy_without_thermal_terms_by_ωB97M-V_kJ_per_mol": -120.5, "centre": "Si2", "centre's_charge": 1.96, "centre's_neighbours": [{"atoms": "Si2–N5", "group": "NH₂(Si), which leaves", "length_ang": 1.935, "bond_order": 0.46, "charge": -0.93, "hydrogen_bonds_accepted": 0}, {"atoms": "Si2–O1", "group": "OH₂", "length_ang": 1.81, "bond_order": 0.48, "charge": -0.7, "hydrogen_bonds_accepted": 0, "angle_from_the_leaving_atom": 179}, {"atoms": "Si2–F3", "group": "F", "length_ang": 1.668, "bond_order": 0.53, "charge": -0.63, "hydrogen_bonds_accepted": 0, "angle_from_the_leaving_atom": 90}, {"atoms": "Si2–F4", "group": "F", "length_ang": 1.66, "bond_order": 0.53, "charge": -0.63, "hydrogen_bonds_accepted": 0, "angle_from_the_leaving_atom": 90}, {"atoms": "Si2–F7", "group": "F", "length_ang": 1.666, "bond_order": 0.55, "charge": -0.63, "hydrogen_bonds_accepted": 0, "angle_from_the_leaving_atom": 89}, {"atoms": "Si2–O10", "group": "OH₂", "length_ang": 1.867, "bond_order": 0.41, "charge": -0.7, "hydrogen_bonds_accepted": 0, "angle_from_the_leaving_atom": 88}]}], "net_reaction": {"about": "That bond's reaction with the neutral reagent, between separate molecules in the continuum with no explicit water, each at 1 mol/L but for water, which is pure. Against eight measured equilibria, ωB97M-V's net reactions are 28 kJ/mol (109%) too favourable for the four in which HF replaces a borate's OH, and 6 (47%) off on average for the rest. Against the NBS tables (Wagman et al., J. Phys. Chem. Ref. Data 11, Suppl. 2, 1982), ωB97M-V in SMD hydrates a lone HF 14 kJ/mol (43%) too weakly, and a water 4 kJ/mol (16%) too strongly, which by itself makes the side with HF too high.", "smiles": "F + O[Si](F)(F)N[SiH3] >> N[SiH3] + O[Si](F)(F)F", "free_energy_at_25_C_kJ_per_mol": {"ωB97M-V": -52.2, "PBE0-D3(BJ)": -49.2, "r²SCAN-D4": -58.7, "LC-ωPBE-D3(BJ)": -46.4, "CCSD(T)": -54.6, "ωB97M-V in C-PCM": -54.2}, "energy_without_thermal_terms_by_ωB97M-V_kJ_per_mol": -46.9}, "other_saddles_or_held_points": {"about": "These are the structures' own B3LYP-D4 energies, with no thermal terms, above the reactants' complex. None is on the paths above.", "list": [{"between": ["intermediate 4", "intermediate 3"], "is_a_saddle": true, "energy_kJ_per_mol": -38.9, "changing_bonds_ang": ["O–H 1.20", "O–H 1.20"]}, {"between": ["intermediate 1", "an adduct"], "is_a_saddle": true, "energy_kJ_per_mol": -10.4, "changing_bonds_ang": ["N–H 1.36", "O–H 1.18"]}, {"between": ["intermediate 2", "an adduct"], "is_a_saddle": true, "energy_kJ_per_mol": 17.3, "changing_bonds_ang": ["O–H 1.30", "O–H 1.13", "O–H 2.89"]}, {"between": ["the reactants' complex", "an adduct"], "is_a_saddle": true, "energy_kJ_per_mol": 24.0, "changing_bonds_ang": ["Si–F 2.38", "F–H 1.25", "O–H 1.12"]}]}, "starts_in_the_search": 9020, "series": ["Si–NHSiH₃, with OH or F on the centre, in which what changes is the number of F groups on the centre", "Si(OH)F₂–NHSiH₃ with each etchant"], "structures_ang": {"the separate cluster": ["O -0.870 -0.679 1.599", "Si -1.295 -0.298 0.088", "F -2.300 0.957 0.136", "F -2.203 -1.433 -0.591", "N 0.084 -0.042 -0.831", "Si 1.683 0.453 -0.330", "H -1.481 -0.571 2.345", "H -0.021 -0.196 -1.838", "H 2.556 -0.709 -0.029", "H 2.287 1.232 -1.436", "H 1.558 1.286 0.887"], "the reactants' complex": ["O -1.703 -0.627 0.410", "Si -1.358 -1.506 -0.910", "F -1.742 -3.010 -0.506", "F -2.371 -1.177 -2.108", "N 0.225 -1.337 -1.439", "Si 0.953 -1.651 -2.993", "F 2.021 -0.061 0.772", "Cl -1.583 2.374 0.088", "O -0.552 1.924 3.016", "O 0.080 -0.429 2.416", "O 1.432 1.939 -0.336", "H -1.720 0.372 0.310", "H 0.877 -1.015 -0.714", "H 2.094 -2.587 -2.847", "H 1.452 -0.398 -3.610", "H -0.091 -2.252 -3.854", "H -1.261 1.985 3.676", "H -0.641 -0.666 1.767", "H -0.959 2.210 2.161", "H -0.172 0.542 2.746", "H 0.905 -0.327 1.846", "H 1.766 0.877 0.277", "H 1.893 2.707 0.042", "H 0.457 2.113 -0.211"], "saddle 1": ["O 1.244 -1.793 0.865", "Si 1.403 -0.786 -0.364", "F 2.615 0.247 -0.472", "F 1.862 -1.796 -1.548", "N -0.109 -0.159 -1.092", "Si -0.847 -1.006 -2.542", "F 0.833 0.761 1.212", "Cl 0.058 2.707 -2.319", "O 0.835 3.027 0.584", "O -0.492 -1.391 2.851", "O -2.123 -0.405 0.785", "H 0.685 -1.575 1.660", "H -0.859 -0.136 -0.338", "H -1.012 -2.420 -2.161", "H 0.075 -0.817 -3.674", "H -2.141 -0.330 -2.748", "H 0.003 0.853 -1.393", "H 1.728 3.405 0.656", "H 0.604 3.035 -0.394", "H 0.855 1.845 0.933", "H -0.748 -2.210 3.305", "H -0.268 -0.764 3.558", "H -2.545 0.428 1.045", "H -1.659 -0.721 1.592"], "intermediate 1": ["O 1.719 -1.058 0.655", "Si 2.084 0.012 -0.568", "F 3.381 -0.896 -1.099", "F 1.375 -0.052 -2.031", "N 0.575 1.082 0.022", "Si 0.552 2.853 -0.373", "F 3.041 1.301 -0.291", "Cl -2.368 0.554 -1.317", "O -1.544 -2.426 -1.067", "O -2.178 0.030 1.754", "O -0.670 -1.978 1.282", "H 2.326 -1.813 0.729", "H 0.254 -1.613 1.135", "H -0.819 3.340 -0.130", "H 0.931 2.983 -1.792", "H 1.513 3.517 0.527", "H -1.004 -2.245 0.337", "H -2.391 0.280 0.821", "H -0.829 -2.635 -1.690", "H -1.825 -1.501 -1.291", "H 0.475 0.971 1.040", "H -3.027 -0.202 2.162", "H -1.270 -1.183 1.558", "H -0.301 0.681 -0.373"], "held point 1": ["O 1.766 -1.253 -0.359", "Si 2.020 -2.196 0.896", "F 1.688 -1.506 2.285", "F 3.570 -2.542 0.983", "N -1.338 -1.564 0.957", "Si -1.362 -0.018 1.709", "F 1.261 -3.587 0.838", "Cl -0.446 -1.440 -2.338", "O -2.206 2.640 -0.930", "O 1.922 1.557 -0.600", "O -0.171 1.539 -2.044", "H 2.709 1.830 -1.098", "H -1.940 -2.300 1.327", "H -2.550 0.835 1.381", "H -0.170 0.752 1.286", "H -1.358 -0.213 3.179", "H -2.501 2.182 -0.124", "H -1.294 -1.620 -0.064", "H 1.010 -1.362 -1.020", "H -2.001 3.545 -0.642", "H -0.344 0.552 -2.166", "H 2.033 0.595 -0.440", "H -0.973 1.961 -1.562", "H 0.677 1.612 -1.451"], "the products' complex": ["O 1.590 -0.394 -2.985", "Si 0.253 -0.624 -2.035", "F -1.073 0.318 -2.244", "F -0.402 -1.801 -3.063", "N -1.098 1.529 0.865", "Si -2.766 0.941 0.383", "F 0.860 0.588 -0.959", "Cl -0.621 -0.184 3.453", "O 2.961 0.369 0.812", "O 0.211 -1.677 -0.725", "O 1.307 -1.427 1.573", "H 1.613 -0.950 -3.778", "H -1.058 2.548 1.006", "H -3.161 1.712 -0.808", "H -2.627 -0.503 0.143", "H -3.615 1.244 1.550", "H -0.357 1.287 0.177", "H -0.117 -2.568 -0.921", "H 2.025 -0.713 1.385", "H 3.058 1.133 1.403", "H 0.826 -1.552 0.674", "H 2.374 0.670 0.089", "H -0.825 1.076 1.776", "H 0.642 -1.022 2.229"], "saddle 2": ["O 1.072 -1.496 0.743", "Si 1.642 -0.351 -0.194", "F 3.138 0.132 0.023", "F 1.686 -0.967 -1.670", "N 0.603 1.094 -0.417", "Si 0.371 1.815 -2.104", "F -1.401 -3.758 -0.324", "Cl -0.547 -0.958 3.224", "O 1.613 1.058 2.152", "O -1.789 -1.525 -1.271", "O -1.810 0.357 0.698", "H 0.588 -1.356 1.609", "H -0.359 0.873 -0.009", "H 1.729 2.007 -2.644", "H -0.342 3.082 -1.867", "H -0.424 0.831 -2.852", "H 0.965 0.581 2.717", "H -1.917 -0.843 -0.566", "H 2.465 0.945 2.600", "H 0.956 1.818 0.232", "H -2.592 -1.500 -1.814", "H -1.569 -2.851 -0.699", "H -1.580 -0.016 1.584", "H -2.497 1.026 0.847"], "intermediate 2": ["O -0.866 -0.779 0.299", "Si -0.356 -0.978 -1.228", "F -1.031 -1.974 -2.317", "F 0.986 -0.234 -1.759", "N 0.736 -2.449 -0.620", "Si 1.671 -2.187 0.925", "F 1.209 2.846 0.124", "Cl -2.459 1.418 1.808", "O -1.337 2.590 -0.852", "O -1.406 0.353 -1.875", "O 0.585 1.848 2.237", "H -0.404 2.786 -0.612", "H 0.125 -3.269 -0.497", "H 0.777 -2.548 2.038", "H 2.091 -0.775 0.959", "H 2.839 -3.090 0.858", "H 1.374 -2.724 -1.378", "H -1.354 1.357 -1.466", "H -1.780 2.405 0.013", "H -1.468 -0.065 0.623", "H -0.391 1.671 2.183", "H 0.977 2.409 1.017", "H 1.002 0.979 2.358", "H -1.519 0.411 -2.839"], "saddle 3": ["O -0.294 -0.615 0.225", "Si -0.623 0.982 0.472", "F -2.063 0.965 1.244", "F -0.361 2.610 0.467", "N 0.414 0.900 2.077", "Si 0.532 -0.705 2.932", "F 1.568 1.242 -0.489", "Cl 0.104 -2.464 -2.341", "O 2.459 -0.566 -1.777", "O -1.245 1.192 -1.200", "O -2.298 -0.556 -2.618", "H 1.737 -1.219 -1.986", "H 0.077 1.625 2.724", "H 1.523 -1.530 2.224", "H 1.009 -0.381 4.295", "H -0.814 -1.300 2.988", "H 1.363 1.209 1.824", "H -1.733 0.450 -1.782", "H 3.124 -1.062 -1.270", "H -0.261 -1.071 -0.641", "H -3.076 -0.959 -2.198", "H 1.952 0.439 -1.029", "H -1.606 -1.268 -2.636", "H -1.488 2.082 -1.504"], "intermediate 3": ["O 1.661 0.005 0.968", "Si 0.312 -1.035 1.344", "F 1.202 -2.450 1.340", "F -1.142 -1.862 1.578", "N 0.047 -1.200 -0.570", "Si -1.383 -2.130 -1.172", "F 0.494 -0.784 2.990", "Cl -0.082 3.378 1.813", "O 1.542 2.119 -0.351", "O -0.835 0.509 1.233", "O -0.176 1.368 -2.144", "H 2.235 0.173 1.730", "H 0.906 -1.622 -0.946", "H -1.275 -2.125 -2.648", "H -2.602 -1.417 -0.752", "H -1.303 -3.510 -0.663", "H 1.650 1.204 0.170", "H 0.096 1.375 -3.076", "H 0.012 -0.265 -1.011", "H 0.895 1.917 -1.108", "H -1.728 0.373 1.592", "H -0.542 1.435 1.496", "H 1.038 2.702 0.304", "H -1.022 1.843 -2.116"], "saddle 4": ["O 1.577 0.182 0.977", "Si 0.775 -1.296 1.059", "F 1.469 -2.349 0.031", "F -0.543 -2.069 1.668", "N -0.404 -0.634 -0.316", "Si -1.720 -1.723 -0.926", "F 1.654 -1.744 2.401", "Cl -1.756 2.390 0.394", "O 1.114 2.305 -0.392", "O -0.746 0.528 2.783", "O 0.972 0.968 -2.585", "H 2.261 0.304 1.654", "H 0.166 -0.307 -1.114", "H -2.110 -1.196 -2.251", "H -2.840 -1.638 0.027", "H -1.175 -3.088 -1.042", "H 1.384 1.513 0.198", "H 1.814 0.806 -3.041", "H -0.863 0.237 0.018", "H 1.093 1.899 -1.332", "H -1.492 -0.026 3.056", "H -1.136 1.166 2.148", "H 0.141 2.478 -0.145", "H 0.366 1.294 -3.270"], "intermediate 4": ["O -0.934 1.484 0.662", "Si 0.532 0.430 0.800", "F 1.369 1.471 -0.199", "F -0.363 -0.705 1.616", "N 2.082 -0.722 0.924", "Si 2.256 -2.174 -0.155", "F 1.026 1.210 2.186", "Cl -3.744 0.476 0.694", "O -2.186 -1.644 -0.903", "O 0.047 -0.478 -0.758", "O -0.975 3.479 -0.989", "H -1.869 1.100 0.709", "H 2.914 -0.126 0.814", "H 3.456 -2.890 0.334", "H 2.467 -1.696 -1.531", "H 1.055 -3.010 0.007", "H -0.938 2.255 -0.001", "H 2.131 -1.035 1.903", "H -2.788 -1.048 -0.383", "H -2.184 -2.490 -0.427", "H -0.860 -0.990 -0.812", "H 0.190 -0.006 -1.595", "H -0.838 3.201 -1.909", "H -1.846 3.909 -0.986"]}, "run_times": ["search by a learned potential (OrbMol-v2) plus a model of solvation (24 atoms): 845 s on 32 vCPUs (AMD EPYC).", "convergence of saddles, with the descents to their ends, by B3LYP-D4 in C-PCM water, in PySCF, 9 runs (24 atoms): 163 to 808 s each on 8 vCPUs (AMD EPYC, Intel Xeon).", "relaxation of the lowest candidates by B3LYP-D4 in C-PCM water, in PySCF, 7 runs (24 atoms): 222 to 650 s each on 8 vCPUs (AMD EPYC, Intel Xeon).", "vibrations by B3LYP-D4 in C-PCM water, in PySCF, 11 runs (24 atoms): 547 to 1,486 s each on 16 vCPUs (AMD EPYC, Intel Xeon).", "def2-TZVPD single points in PySCF, in four functionals in SMD water, and in ωB97M-V also in C-PCM and a vacuum, 18 runs (2 to 24 atoms): 11 to 1,104 s each on 4 vCPUs (AMD EPYC, Intel Xeon).", "search by a learned potential (OrbMol-v2) plus a model of solvation, 2 runs (11 to 13 atoms): 67 to 255 s each on 16 vCPUs (Intel Xeon).", "relaxation of the lowest candidates by B3LYP-D4 in C-PCM water, in PySCF, 5 runs (2 to 13 atoms): 12 to 258 s each on 4 vCPUs (AMD EPYC).", "vibrations by B3LYP-D4 in C-PCM water, in PySCF, 5 runs (2 to 13 atoms): 7 to 187 s each on 4 vCPUs (AMD EPYC).", "search by a learned potential (OrbMol-v2) plus a model of solvation, 3 runs (2 to 7 atoms): 11 to 93 s each on 4 vCPUs (AMD EPYC)."]}